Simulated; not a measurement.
{"formula": "MgPd2CuGa2", "space_group": "P-3m1", "property": "plasma frequency and Fermi velocity", "method": {"name": "r²SCAN", "program": "The DFT code and BoltzTraP2 26.3.1", "known_error": "In our tests on 28 metals, its plasma frequencies missed the measured ones by 13% in the median and were mostly too high, most of all in the magnets Fe and FeSn, at 1.7 and 2.6 times the measured."}, "notes": ["BoltzTraP2 interpolated the bands from 606 irreducible k-points. The sums over the Fermi surface are at 300 K, without spin–orbit coupling. The plasma frequency is Drude's, unscreened. All electrons are taken to have one mean free path λ, which isn't calculated. Correlations that make electrons heavier are left out."], "structure": {"cell": {"a": 4.34, "c": 5.351}, "sites": [["Mg", "1a", 0, 0, 0], ["Pd", "2d", "1/3", "2/3", 0.2055], ["Cu", "1b", 0, 0, 0.5], ["Ga", "2d", "1/3", "2/3", 0.6872]], "relaxed_in": "r²SCAN", "starting_structure": "a calculated one from the Alexandria database"}, "values": {"plasma_frequency_eV": 7.85, "rms_fermi_velocity_1e5_m_per_s": 11.0, "resistivity_times_mean_free_path_1e-16_ohm_m2": 8.93, "lowest_plasma_frequency_eV": 7.64, "highest_plasma_frequency_eV": 7.96, "resistivity_times_mean_free_path_along_best_axis_1e-16_ohm_m2": 8.63, "resistivity_times_mean_free_path_along_worst_axis_1e-16_ohm_m2": 9.59}, "ground_state": {"method": "r²SCAN", "program": "dft", "energy_above_hull_meV_per_atom": 38, "magnetic_order": "none"}, "notes_on_the_results": {"notes": ["The plasma frequency is 7.96 eV in the ab plane and 7.64 along c, with a root mean square of 7.85. On their own k-mesh, these sums have 0.28 states per eV and atom at the Fermi level.", "The resistivity times λ is 8.63 × 10⁻¹⁶ Ω m² in the ab plane and 9.59 along c, with a harmonic mean of 8.93."]}, "run_times": {"this_property": ["r²SCAN single point with band energies, 4 runs (6 atoms, 486 k-points): from 11 s (bands at 101 k-points) to 24 s (bands at 320 k-points) on 4 vCPUs (AMD EPYC), summing to 79 s.", "r²SCAN single point with band energies (6 atoms, 486 k-points, bands at 606 k-points): 9 s on 16 vCPUs (AMD EPYC).", "BoltzTraP2, band interpolation and Boltzmann transport, 3 runs (6 atoms, 4 bands): from 9 s (101 irreducible k-points) to 12 s (238 irreducible k-points) on 4 vCPUs (AMD EPYC), summing to 32 s.", "Together these used 9.8 vCPU-minutes."]}}